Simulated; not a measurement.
{"formula": "Sr2PdAu", "space_group": "P2_1/m", "property": "Mössbauer parameters", "of": {"nucleus": "197Au"}, "method": {"name": "r²SCAN", "program": "dft", "known_error": "Those of linear gold(I) were 11 to 38% too small, and those of square-planar gold(III) up to 1.9 mm/s off, most of all where the measured one is near zero."}, "notes": ["Spin–orbit coupling is left out, which can move the gradients at and beside Au. In our tests it moved some heavy elements' by next to nothing, and Bi's in Bi₂Se₃ by over half.", "The line was fitted to shifts from −1.47 to +2.45 mm/s, so one outside that range may be further off."], "values": {"sites": {"Au": {"isomer_shift_mm_per_s": null, "quadrupole_splitting_mm_per_s": 2.0, "Vzz_1e21_V_per_m2": 18.3, "asymmetry": 0.44, "Vzz_axis": "along c"}}}, "structure": {"cell": {"a": 6.139, "b": 4.607, "c": 8.57, "beta": 110.42}, "sites": [["Sr", "2e", 0.2202, 0.25, 0.4326], ["Sr", "2e", 0.2242, 0.25, 0.9288], ["Pd", "2e", 0.6431, 0.25, 0.285], ["Au", "2e", 0.6494, 0.25, 0.7864]], "relaxed_in": "r²SCAN", "starting_structure": "a calculated one from the Alexandria database"}, "ground_state": {"method": "r²SCAN", "program": "dft", "energy_above_hull_meV_per_atom": 0, "magnetic_order": "none"}, "notes_on_the_results": {"notes": ["The parameters are for atoms at rest. Velocities are for the γ ray of 77.3 keV. The splitting has the sign of eQVzz, for the ground level's tabulated quadrupole moment Q of +547 mb (Stone, IAEA, INDC(NDS)-0833, 2021).", "At Au the isomer shift comes out as +6.87 mm/s.", "By Löwdin's projections in the DFT code, Au's d orbitals hold 9.70 electrons, and dxy + dx²−y² − (dxz + dyz)/2 − dz² is −0.01, with z along the axis of Vzz. These counts move charge from anions to cations, so they compare only between sites with like neighbours, and to about 0.03 electron. A positive imbalance makes Vzz more positive, but uneven p orbitals, which aren't counted, often outweigh it.", "The isomer shift is against a source in Pt, from the density at the nucleus by a straight line that is fitted to the measured shifts of 12 sites. It misses those by nearly a fifth of their range, so the shift isn't given as a value."]}, "run_times": {"this_property": ["r²SCAN single point with electric field gradients (8 atoms, 1,728 k-points): 1.8 min on 16 vCPUs (Intel Xeon).", "r²SCAN single point with electric field gradients on a coarser k-mesh as a check (8 atoms, 880 k-points): 3.8 min on 4 vCPUs (Intel Xeon).", "r²SCAN single point (8 atoms, 378 k-points): 13 s on 16 vCPUs (AMD EPYC).", "Together these used 47 vCPU-minutes."]}}